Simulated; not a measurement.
{"pair": "Fe–Co", "atomic_numbers": [26, 27], "series": ["Short-range repulsion between Fe and another atom", "Short-range repulsion between Co and another atom"], "about": "The energy of two neutral atoms as they're pushed together, over that of the separate atoms in the same method. It sets how an ion scatters and slows in plasma etching, sputtering and implantation. Each value is that of the lowest electronic state found with the nuclei at rest. A real collision can be too fast to stay in that state, and can eject electrons, and in a solid the neighbours change the last few eV.", "method": "All-electron calculations in PySCF, spin-unrestricted, with scalar relativity (spin-free X2C), Gaussian nuclei, density fitting and no spin–orbit coupling. The basis is Dyall's uncontracted all-electron triple-zeta one, to which we added even-tempered diffuse functions, and d and f functions in its gaps. It has no counterpoise correction. Of the functionals, r²SCAN is the main one, and only ωB97M-V has a term for dispersion.", "search": "At each distance r²SCAN searched the spins and the numbers of filled σ, π, δ and φ orbitals, in the like double-zeta basis, with real orbitals and the symmetry C2v. It moved one electron at a time, tried the neighbouring distances' configurations and orbitals, and tried opposite spins on the two atoms. The other methods ranked up to twelve of its configurations within 2 eV of its lowest, in that basis. Its own lowest few and each of theirs were then run in the triple-zeta basis, where each method gives its lowest. They all start from r²SCAN's orbitals, so they can miss a state that it puts higher or lacks, as where Hartree–Fock would part the two spins further, or slide into another of the same symmetry. No solution's stability was tested, so one may be a saddle point, and too high. For each free atom, up to eight within 2 eV were run in every method. A d-block atom was also run from every high-spin filling of its s and d orbitals, and of their hybrids. Under about 100 eV, Hartree–Fock then made a like search of its own for the pair, and gives the lower of its two results. MP2 and CCSD(T) weren't run on that search's states.", "correlated_methods": "CCSD(T) is unrestricted MP2 in the triple-zeta basis, plus the difference between CCSD(T) and MP2 in the double-zeta one, without its highest empty orbitals. For the pair it's the lowest over the configurations that are lowest in r²SCAN, ωB97M-V or MP2. A run with an amplitude over 0.6 has broken down, and isn't counted, for the pair or for an atom. CCSD(T) also needs the same Hartree–Fock determinant in both bases. So under 100 eV it isn't given where a jump in the difference between their MP2 correlation energies suggests otherwise, as at about 0.2% of points. MP2 and CCSD(T) correlate the outer 33 of the 53 electrons, and are given only at distances where a gap still lies between those and the rest. In MP2 tests of four heavy pairs that freeze shallow shells, that raised the repulsion by up to 4% at 20 to 110 eV, and by up to 16% at a few eV.", "formulas": "ZBL, Kr–C and Molière aren't calculations of this pair. They're the general screened Coulomb formulas that simulators of sputtering and implantation use, with the last two on Firsov's screening length, as in SDTrimSP's manual (Mutzke et al., report IPP 2019-02).", "numerical_checks": "A sample of 89 pairs was searched again, about twice as widely. Atoms with open d shells are the hardest to search, and there is one such atom in 39 of those pairs, and two in 14. Of the sample's 1845 distances, the second search was over 0.05 eV lower at 5 (at worst by 0.08 eV, for Mg–La at 2.2 Å, or 4% of its energy of 2.11 eV), and the first at 4 (at worst by 0.12 eV, for Br–Zr at 2 Å, or 7.1% of its energy of -1.67 eV). At 24 test geometries of 12 pairs, a much finer grid, exact integrals on the same density, and dropping fewer nearly dependent functions each moved r²SCAN's repulsion by at most 0.004 eV, and at most 0.7%.", "lab_check": "This sort of pair hasn't been checked against measurements, which we have only for pairs of noble gases. Pairs of noble gases missed our check against 26 curves of 14 pairs, which were fitted to the scattering of fast beams between 1954 and 1974, and mostly come from one review (Leonas, Sov. Phys. Usp. 15, 266 (1973)). At the middles of those curves, from 0.4 to 78 eV, r²SCAN's closest approach is off by a mean 5.4% (the mark was 5%, the signed mean is +3.7% and the worst 13%), CCSD(T)'s by 5.4% and the ZBL formula's by 9.7%. In its changes between pairs, of a mean 0.61 Å, r²SCAN is off by 21% (the mark was a third), with the right sign in 219 of the 222 over 0.1 Å.", "doubts": ["CCSD(T) puts the free Co atom's configuration that is lowest in r²SCAN 0.6 eV over another. So the two methods' curves end in unlike atoms, and r²SCAN's last few eV are less sure, as are the formulas' errors against them.", "Some of these results are doubtful; see the notes after them."], "free_atoms_in_r²SCAN": {"Fe": {"spin": 4, "highest_filled_level_eV": -4.53}, "Co": {"spin": 3, "highest_filled_level_eV": -4.22}}, "energies_eV": [{"distance_Å": 0.25, "r²SCAN": 7588.6, "LDA": 7570.8, "PBE0": 7584.3, "ωB97M-V": 7588.9, "Hartree–Fock": 7592.0, "MP2": 7590.6, "CCSD(T)": 7590.5, "ZBL": 7703.5, "Kr–C": 7770.0, "Molière": 7708.4}, {"distance_Å": 0.3, "r²SCAN": 4891.3, "LDA": 4876.1, "PBE0": 4888.6, "ωB97M-V": 4892.3, "Hartree–Fock": 4896.4, "MP2": 4893.9, "CCSD(T)": 4893.6, "ZBL": 5026.2, "Kr–C": 5122.7, "Molière": 5239.5}, {"distance_Å": 0.35, "r²SCAN": 3326.1, "LDA": 3313.2, "PBE0": 3324.0, "ωB97M-V": 3327.6, "Hartree–Fock": 3332.5, "MP2": 3329.1, "CCSD(T)": 3329.3, "ZBL": 3420.6, "Kr–C": 3515.3, "Molière": 3728.2}, {"distance_Å": 0.4, "r²SCAN": 2358.0, "LDA": 2347.6, "PBE0": 2357.0, "ωB97M-V": 2359.9, "Hartree–Fock": 2365.5, "MP2": 2361.0, "CCSD(T)": 2361.8, "ZBL": 2406.0, "Kr–C": 2486.7, "Molière": 2740.8}, {"distance_Å": 0.45, "r²SCAN": 1627.7, "LDA": 1619.4, "PBE0": 1626.1, "ωB97M-V": 1628.6, "Hartree–Fock": 1631.1, "MP2": 1628.4, "CCSD(T)": 1628.8, "ZBL": 1737.9, "Kr–C": 1802.3, "Molière": 2063.3}, {"distance_Å": 0.5, "r²SCAN": 1130.3, "LDA": 1123.7, "PBE0": 1129.5, "ωB97M-V": 1131.8, "Hartree–Fock": 1133.2, "MP2": 1130.8, "CCSD(T)": 1131.4, "ZBL": 1283.0, "Kr–C": 1332.7, "Molière": 1581.0}, {"distance_Å": 0.6, "r²SCAN": 574.3, "LDA": 569.8, "PBE0": 574.0, "ωB97M-V": 576.0, "Hartree–Fock": 577.3, "MP2": 574.1, "CCSD(T)": 575.3, "ZBL": 736.2, "Kr–C": 765.0, "Molière": 963.5}, {"distance_Å": 0.7, "r²SCAN": 312.6, "LDA": 308.9, "PBE0": 312.7, "ωB97M-V": 314.3, "Hartree–Fock": 317.3, "MP2": 312.2, "CCSD(T)": 313.8, "ZBL": 445.0, "Kr–C": 462.0, "Molière": 607.5}, {"distance_Å": 0.8, "r²SCAN": 178.8, "LDA": 175.1, "PBE0": 179.2, "ωB97M-V": 180.5, "Hartree–Fock": 185.6, "MP2": 177.7, "CCSD(T)": 180.3, "ZBL": 279.6, "Kr–C": 290.1, "Molière": 392.0}, {"distance_Å": 0.9, "r²SCAN": 103.3, "LDA": 99.53, "PBE0": 103.8, "ωB97M-V": 104.9, "Hartree–Fock": 112.1, "MP2": 100.9, "CCSD(T)": 104.5, "ZBL": 181.0, "Kr–C": 187.6, "Molière": 257.2}, {"distance_Å": 1.0, "r²SCAN": 58.96, "LDA": 55.15, "PBE0": 59.77, "ωB97M-V": 60.63, "Hartree–Fock": 69.59, "MP2": 55.19, "CCSD(T)": 60.21, "ZBL": 120.0, "Kr–C": 124.1, "Molière": 170.9}, {"distance_Å": 1.1, "r²SCAN": 33.42, "LDA": 29.59, "PBE0": 34.54, "ωB97M-V": 35.26, "Hartree–Fock": 45.59, "MP2": 28.01, "CCSD(T)": 34.61, "ZBL": 81.24, "Kr–C": 83.62, "Molière": 114.7}, {"distance_Å": 1.2, "r²SCAN": 19.17, "LDA": 15.33, "PBE0": 20.56, "ωB97M-V": 21.2, "Hartree–Fock": 32.65, "MP2": 12.42, "CCSD(T)": 20.11, "ZBL": 55.99, "Kr–C": 57.11, "Molière": 77.68}, {"distance_Å": 1.3, "r²SCAN": 10.88, "LDA": 7.241, "PBE0": 12.59, "ωB97M-V": 13.35, "Hartree–Fock": 23.5, "MP2": 2.481, "CCSD(T)": 12.4, "ZBL": 39.21, "Kr–C": 39.44, "Molière": 52.96}, {"distance_Å": 1.4, "r²SCAN": 5.619, "LDA": 2.277, "PBE0": 7.413, "ωB97M-V": 8.142, "Hartree–Fock": 16.66, "MP2": 0.118, "CCSD(T)": 7.779, "ZBL": 27.87, "Kr–C": 27.47, "Molière": 36.32}, {"distance_Å": 1.5, "r²SCAN": 2.261, "LDA": -0.846, "PBE0": 4.27, "ωB97M-V": 5.061, "Hartree–Fock": 11.79, "MP2": -0.994, "CCSD(T)": 4.035, "ZBL": 20.08, "Kr–C": 19.27, "Molière": 25.03}, {"distance_Å": 1.6, "r²SCAN": 0.289, "LDA": -2.744, "PBE0": 2.212, "ωB97M-V": 2.984, "Hartree–Fock": 8.461, "MP2": 1.789, "CCSD(T)": 1.8, "ZBL": 14.65, "Kr–C": 13.6, "Molière": 17.33}, {"distance_Å": 1.8, "r²SCAN": -1.467, "LDA": -4.207, "PBE0": 0.01, "ωB97M-V": 0.621, "Hartree–Fock": 4.705, "MP2": -1.158, "CCSD(T)": 0.028, "ZBL": 8.07, "Kr–C": 6.868, "Molière": 8.405}, {"distance_Å": 2.0, "r²SCAN": -1.963, "LDA": -4.197, "PBE0": -0.711, "ωB97M-V": 0.041, "Hartree–Fock": 2.819, "MP2": -1.265, "CCSD(T)": -0.463, "ZBL": 4.62, "Kr–C": 3.518, "Molière": 4.126}], "closest_approach": {"about": "The turning point of a head-on collision with that energy in the centre-of-mass frame, by interpolating each method's energies.", "values": [{"energy_eV": 1, "distance_Å": {"r²SCAN": 1.557, "LDA": 1.435, "PBE0": 1.684, "ωB97M-V": 1.746, "MP2": 1.653, "CCSD(T)": 1.661, "ZBL": 2.61, "Kr–C": 2.385, "Molière": 2.407}, "formulas'_errors_in_%_of_r²SCAN's_distance": {"ZBL": 67.7, "Kr–C": 53.2, "Molière": 54.6}, "of_the_methods_but_Hartree–Fock": {"spread_in_%_of_r²SCAN's_distance": 20.0, "against_ZBL": "all stop the atoms closer together"}}, {"energy_eV": 3, "distance_Å": {"r²SCAN": 1.473, "LDA": 1.382, "PBE0": 1.557, "ωB97M-V": 1.599, "Hartree–Fock": 1.974, "MP2": 1.289, "CCSD(T)": 1.539, "ZBL": 2.163, "Kr–C": 2.048, "Molière": 2.091}, "formulas'_errors_in_%_of_r²SCAN's_distance": {"ZBL": 46.9, "Kr–C": 39.0, "Molière": 41.9}, "of_the_methods_but_Hartree–Fock": {"spread_in_%_of_r²SCAN's_distance": 21.1, "against_ZBL": "all stop the atoms closer together"}}, {"energy_eV": 10, "distance_Å": {"r²SCAN": 1.314, "LDA": 1.26, "PBE0": 1.344, "ωB97M-V": 1.358, "Hartree–Fock": 1.549, "MP2": 1.218, "CCSD(T)": 1.348, "ZBL": 1.726, "Kr–C": 1.689, "Molière": 1.752}, "formulas'_errors_in_%_of_r²SCAN's_distance": {"ZBL": 31.4, "Kr–C": 28.6, "Molière": 33.3}, "of_the_methods_but_Hartree–Fock": {"spread_in_%_of_r²SCAN's_distance": 10.7, "against_ZBL": "all stop the atoms closer together"}}, {"energy_eV": 30, "distance_Å": {"r²SCAN": 1.119, "LDA": 1.098, "PBE0": 1.127, "ωB97M-V": 1.131, "Hartree–Fock": 1.226, "MP2": 1.091, "CCSD(T)": 1.126, "ZBL": 1.378, "Kr–C": 1.375, "Molière": 1.451}, "formulas'_errors_in_%_of_r²SCAN's_distance": {"ZBL": 23.1, "Kr–C": 22.9, "Molière": 29.6}, "of_the_methods_but_Hartree–Fock": {"spread_in_%_of_r²SCAN's_distance": 3.6, "against_ZBL": "all stop the atoms closer together"}}, {"energy_eV": 100, "distance_Å": {"r²SCAN": 0.906, "LDA": 0.899, "PBE0": 0.907, "ωB97M-V": 0.909, "Hartree–Fock": 0.923, "MP2": 0.901, "CCSD(T)": 0.908, "ZBL": 1.046, "Kr–C": 1.054, "Molière": 1.135}, "formulas'_errors_in_%_of_r²SCAN's_distance": {"ZBL": 15.5, "Kr–C": 16.4, "Molière": 25.3}, "of_the_methods_but_Hartree–Fock": {"spread_in_%_of_r²SCAN's_distance": 1.1, "against_ZBL": "all stop the atoms closer together"}}, {"energy_eV": 300, "distance_Å": {"r²SCAN": 0.707, "LDA": 0.705, "PBE0": 0.707, "ωB97M-V": 0.708, "Hartree–Fock": 0.71, "MP2": 0.707, "CCSD(T)": 0.708, "ZBL": 0.784, "Kr–C": 0.793, "Molière": 0.863}, "formulas'_errors_in_%_of_r²SCAN's_distance": {"ZBL": 10.9, "Kr–C": 12.1, "Molière": 22.1}, "of_the_methods_but_Hartree–Fock": {"spread_in_%_of_r²SCAN's_distance": 0.4, "against_ZBL": "all stop the atoms closer together"}}, {"energy_eV": 1000, "distance_Å": {"r²SCAN": 0.517, "LDA": 0.516, "PBE0": 0.517, "ωB97M-V": 0.518, "Hartree–Fock": 0.518, "MP2": 0.517, "CCSD(T)": 0.517, "ZBL": 0.544, "Kr–C": 0.55, "Molière": 0.592}, "formulas'_errors_in_%_of_r²SCAN's_distance": {"ZBL": 5.1, "Kr–C": 6.4, "Molière": 14.5}, "of_the_methods_but_Hartree–Fock": {"spread_in_%_of_r²SCAN's_distance": 0.2, "against_ZBL": "all stop the atoms closer together"}}, {"energy_eV": 3000, "distance_Å": {"r²SCAN": 0.3647, "LDA": 0.3641, "PBE0": 0.3647, "ωB97M-V": 0.3648, "Hartree–Fock": 0.3651, "MP2": 0.3649, "CCSD(T)": 0.3649, "ZBL": 0.3682, "Kr–C": 0.3724, "Molière": 0.3849}, "formulas'_errors_in_%_of_r²SCAN's_distance": {"ZBL": 0.9, "Kr–C": 2.1, "Molière": 5.5}, "of_the_methods_but_Hartree–Fock": {"spread_in_%_of_r²SCAN's_distance": 0.2, "against_ZBL": "all stop the atoms closer together"}}]}, "momentum_transfer_cross_section": {"about": "The classical scattering integral of 1 − cos θ over the impact area, at that energy in the centre-of-mass frame, by our own quadrature. A calculated curve counts only where it's positive, so the pair's attraction is left out. The nuclear stopping is the energy that the moving atom loses to one at rest, integrated over the impact area, and so is that area times half its loss in a head-on collision. It's for the elements' mean masses, and leaves out electronic stopping.", "values": [{"energy_eV": 100, "area_Å²": {"r²SCAN": 2.96, "LDA": 2.91, "PBE0": 2.96, "ωB97M-V": 2.96, "MP2": 2.93, "CCSD(T)": 2.96, "ZBL": 4.07, "Kr–C": 4.13, "Molière": 4.72}, "formulas'_errors_in_%_of_r²SCAN's_area": {"ZBL": 37.8, "Kr–C": 39.7, "Molière": 59.7}, "nuclear_stopping": {"Fe on Co": {"energy_in_the_laboratory_eV": 195, "eV_Å²": {"r²SCAN": 288.0, "ZBL": 397.0}}, "Co on Fe": {"energy_in_the_laboratory_eV": 206, "eV_Å²": {"r²SCAN": 304.0, "ZBL": 418.0}}}}, {"energy_eV": 300, "area_Å²": {"r²SCAN": 1.88, "LDA": 1.87, "PBE0": 1.87, "ωB97M-V": 1.88, "MP2": 1.89, "CCSD(T)": 1.88, "ZBL": 2.36, "Kr–C": 2.41, "Molière": 2.85}, "formulas'_errors_in_%_of_r²SCAN's_area": {"ZBL": 26.0, "Kr–C": 28.7, "Molière": 51.7}, "nuclear_stopping": {"Fe on Co": {"energy_in_the_laboratory_eV": 584, "eV_Å²": {"r²SCAN": 548.0, "ZBL": 690.0}}, "Co on Fe": {"energy_in_the_laboratory_eV": 617, "eV_Å²": {"r²SCAN": 578.0, "ZBL": 728.0}}}}, {"energy_eV": 1000, "area_Å²": {"r²SCAN": 1.03, "LDA": 1.03, "PBE0": 1.03, "ωB97M-V": 1.03, "MP2": 1.03, "CCSD(T)": 1.03, "ZBL": 1.19, "Kr–C": 1.22, "Molière": 1.43}, "formulas'_errors_in_%_of_r²SCAN's_area": {"ZBL": 15.3, "Kr–C": 18.1, "Molière": 39.3}, "nuclear_stopping": {"Fe on Co": {"energy_in_the_laboratory_eV": 1948, "eV_Å²": {"r²SCAN": 1000.0, "ZBL": 1150.0}}, "Co on Fe": {"energy_in_the_laboratory_eV": 2055, "eV_Å²": {"r²SCAN": 1060.0, "ZBL": 1220.0}}}}, {"energy_eV": 3000, "area_Å²": {"r²SCAN": 0.55, "LDA": 0.549, "PBE0": 0.55, "ωB97M-V": 0.55, "MP2": 0.551, "CCSD(T)": 0.55, "ZBL": 0.572, "Kr–C": 0.587, "Molière": 0.656}, "formulas'_errors_in_%_of_r²SCAN's_area": {"ZBL": 4.1, "Kr–C": 6.8, "Molière": 19.3}, "nuclear_stopping": {"Fe on Co": {"energy_in_the_laboratory_eV": 5843, "eV_Å²": {"r²SCAN": 1610.0, "ZBL": 1670.0}}, "Co on Fe": {"energy_in_the_laboratory_eV": 6166, "eV_Å²": {"r²SCAN": 1690.0, "ZBL": 1760.0}}}}]}, "electronic_states": {"about": "In r²SCAN. The screening is the energy as a share of the bare nuclei's repulsion. The spin is the excess of electrons with one spin over those with the other, or 2S. Where S² is well over S(S + 1), the determinant mixes several spin states, and its spin needn't be the true ground state's. Other methods' spins are given where their lowest configuration's differs. A dipole is positive if the second atom's end is. The next configuration's energy is over the lowest's, and is given only where one that was run lies within 1 eV. It has to differ in its numbers of σ, π, δ or φ electrons, or of doubly filled orbitals.", "values": [{"distance_Å": 0.25, "screening": 0.188, "electrons": "23 σ, 24 π, 6 δ", "spin": 3, "S²": 3.76, "highest_filled_level_eV": -6.33, "dipole_D": 0.05, "starts_tried": 15}, {"distance_Å": 0.3, "screening": 0.145, "electrons": "23 σ, 24 π, 6 δ", "spin": 3, "S²": 3.76, "highest_filled_level_eV": -4.76, "dipole_D": -0.88, "starts_tried": 19}, {"distance_Å": 0.35, "screening": 0.115, "electrons": "23 σ, 24 π, 6 δ", "spin": 3, "S²": 3.76, "highest_filled_level_eV": -3.45, "dipole_D": -1.23, "starts_tried": 17}, {"distance_Å": 0.4, "screening": 0.0933, "electrons": "23 σ, 24 π, 6 δ", "spin": 3, "S²": 3.76, "highest_filled_level_eV": -4.28, "dipole_D": -2.79, "next_configuration_eV": 0.44, "starts_tried": 23}, {"distance_Å": 0.45, "screening": 0.0725, "electrons": "24 σ, 24 π, 5 δ", "spin": 1, "S²": 0.75, "highest_filled_level_eV": -4.3, "dipole_D": -0.6, "next_configuration_eV": 0.58, "starts_tried": 18}, {"distance_Å": 0.5, "screening": 0.0559, "electrons": "25 σ, 23 π, 5 δ", "spin": 3, "S²": 3.76, "highest_filled_level_eV": -4.8, "dipole_D": -0.41, "spin_in_other_methods": {"ωB97M-V": 1, "Hartree–Fock": 5, "MP2": 5, "CCSD(T)": 1}, "next_configuration_eV": 0.14, "starts_tried": 22}, {"distance_Å": 0.6, "screening": 0.0341, "electrons": "25 σ, 22 π, 6 δ", "spin": 5, "S²": 8.75, "highest_filled_level_eV": -4.73, "dipole_D": -0.21, "next_configuration_eV": 0.45, "starts_tried": 30}, {"distance_Å": 0.7, "screening": 0.0216, "electrons": "24 σ, 22 π, 7 δ", "spin": 3, "S²": 3.77, "highest_filled_level_eV": -4.31, "dipole_D": -0.82, "next_configuration_eV": 0.58, "starts_tried": 28}, {"distance_Å": 0.8, "screening": 0.0141, "electrons": "24 σ, 21 π, 8 δ", "spin": 1, "S²": 1.22, "highest_filled_level_eV": -3.65, "dipole_D": -0.47, "spin_in_other_methods": {"Hartree–Fock": 3}, "next_configuration_eV": 0.0, "starts_tried": 18}, {"distance_Å": 0.9, "screening": 0.00919, "electrons": "24 σ, 21 π, 8 δ", "spin": 1, "S²": 0.86, "highest_filled_level_eV": -3.53, "dipole_D": -0.79, "next_configuration_eV": 0.05, "starts_tried": 19}, {"distance_Å": 1.0, "screening": 0.00583, "electrons": "25 σ, 20 π, 8 δ", "spin": 1, "S²": 0.76, "highest_filled_level_eV": -3.68, "dipole_D": -0.04, "next_configuration_eV": 0.17, "starts_tried": 15}, {"distance_Å": 1.1, "screening": 0.00364, "electrons": "25 σ, 20 π, 8 δ", "spin": 1, "S²": 0.76, "highest_filled_level_eV": -3.76, "dipole_D": -0.05, "next_configuration_eV": 0.38, "starts_tried": 15}, {"distance_Å": 1.2, "screening": 0.00228, "electrons": "25 σ, 20 π, 8 δ", "spin": 1, "S²": 0.76, "highest_filled_level_eV": -3.82, "dipole_D": -0.05, "next_configuration_eV": 0.28, "starts_tried": 33}, {"distance_Å": 1.3, "screening": 0.0014, "electrons": "24 σ, 22 π, 7 δ", "spin": 3, "S²": 3.77, "highest_filled_level_eV": -3.08, "dipole_D": -0.67, "spin_in_other_methods": {"LDA": 1, "MP2": 1, "CCSD(T)": 1}, "next_configuration_eV": 0.28, "starts_tried": 42}, {"distance_Å": 1.4, "screening": 0.000778, "electrons": "25 σ, 22 π, 6 δ", "spin": 5, "S²": 8.8, "highest_filled_level_eV": -3.85, "dipole_D": -0.26, "spin_in_other_methods": {"LDA": 3, "PBE0": 3, "ωB97M-V": 3, "Hartree–Fock": "3, though it failed on another state, which may be lower", "MP2": "1, though it failed on another state, which may be lower", "CCSD(T)": "1, though it failed on another state, which may be lower"}, "next_configuration_eV": 0.04, "starts_tried": 46}, {"distance_Å": 1.5, "screening": 0.000336, "electrons": "25 σ, 22 π, 6 δ", "spin": 5, "S²": 8.81, "highest_filled_level_eV": -3.81, "dipole_D": -0.26, "spin_in_other_methods": {"Hartree–Fock": 7, "MP2": 3}, "next_configuration_eV": 0.47, "starts_tried": 39}, {"distance_Å": 1.6, "screening": 4.58e-05, "electrons": "25 σ, 22 π, 6 δ", "spin": 5, "S²": 8.83, "highest_filled_level_eV": -3.91, "dipole_D": -0.23, "spin_in_other_methods": {"Hartree–Fock": 7, "MP2": 7}, "next_configuration_eV": 0.77, "starts_tried": 39}, {"distance_Å": 1.8, "screening": -0.000261, "electrons": "25 σ, 22 π, 6 δ", "spin": 5, "S²": 8.85, "highest_filled_level_eV": -3.25, "dipole_D": -0.29, "spin_in_other_methods": {"Hartree–Fock": 7}, "next_configuration_eV": 0.24, "starts_tried": 54}, {"distance_Å": 2.0, "screening": -0.000388, "electrons": "26 σ, 22 π, 5 δ", "spin": 7, "S²": 15.9, "highest_filled_level_eV": -4.31, "dipole_D": -0.62, "spin_in_other_methods": {"LDA": 5, "MP2": 5}, "next_configuration_eV": 0.16, "starts_tried": 56}]}, "convergence_with_the_basis": [{"distance_Å": 0.35, "r²SCAN_eV": {"double_zeta": 3395.2, "triple_zeta": 3326.1, "quadruple_zeta": 3323.3}, "triple_over_quadruple_in_%": 0.1}, {"distance_Å": 0.7, "r²SCAN_eV": {"double_zeta": 321.7, "triple_zeta": 312.6, "quadruple_zeta": 311.6}, "triple_over_quadruple_in_%": 0.3}, {"distance_Å": 1.1, "r²SCAN_eV": {"double_zeta": 34.33, "triple_zeta": 33.42, "quadruple_zeta": 33.42}, "triple_over_quadruple_in_%": 0.0}, {"distance_Å": 1.5, "r²SCAN_eV": {"double_zeta": 2.303, "triple_zeta": 2.261, "quadruple_zeta": 2.281}, "triple_over_quadruple_in_%": -0.8}], "against_VASP": {"about": "How close VASP's PAW files can come. These are other runs than those above: r²SCAN without spin and with Fermi smearing of 0.3 eV, for the pair and its atoms, so that both codes treat spin and occupations alike. The values are free energies. VASP had its PBE-made files, a cubic box of 11 Å and the stated cutoff. Its error is against PySCF with all electrons, and includes those of its frozen cores, its overlapping spheres, its cutoff and its box, and that of PySCF's basis. The box's reached 3.5% in tests with Cs, at 3 eV. VASP's error is given as a percentage only where the all-electron repulsion is over 3 eV. A null is a run that didn't converge or finish, as VASP's may not where its spheres overlap far.", "values": [{"distance_Å": 0.9, "all_electrons_eV": 98.34, "VASP_eV": {"Fe and Co at 400 eV": 39.89, "Fe_pv and Co_pv at 400 eV": 107.1, "Fe_sv_GW and Co_sv_GW at 900 eV": 147.3}, "error_in_%": {"Fe and Co at 400 eV": -59.4, "Fe_pv and Co_pv at 400 eV": 8.9, "Fe_sv_GW and Co_sv_GW at 900 eV": 49.8}}, {"distance_Å": 1.0, "all_electrons_eV": 54.2, "VASP_eV": {"Fe and Co at 400 eV": 21.25, "Fe_pv and Co_pv at 400 eV": 51.81, "Fe_sv_GW and Co_sv_GW at 900 eV": 75.37}, "error_in_%": {"Fe and Co at 400 eV": -60.8, "Fe_pv and Co_pv at 400 eV": -4.4, "Fe_sv_GW and Co_sv_GW at 900 eV": 39.1}}, {"distance_Å": 1.1, "all_electrons_eV": 28.76, "VASP_eV": {"Fe and Co at 400 eV": 11.13, "Fe_pv and Co_pv at 400 eV": 25.75, "Fe_sv_GW and Co_sv_GW at 900 eV": 37.58}, "error_in_%": {"Fe and Co at 400 eV": -61.3, "Fe_pv and Co_pv at 400 eV": -10.5, "Fe_sv_GW and Co_sv_GW at 900 eV": 30.7}}, {"distance_Å": 1.2, "all_electrons_eV": 14.35, "VASP_eV": {"Fe and Co at 400 eV": 5.595, "Fe_pv and Co_pv at 400 eV": 13.56, "Fe_sv_GW and Co_sv_GW at 900 eV": 17.77}, "error_in_%": {"Fe and Co at 400 eV": -61.0, "Fe_pv and Co_pv at 400 eV": -5.5, "Fe_sv_GW and Co_sv_GW at 900 eV": 23.8}}, {"distance_Å": 1.3, "all_electrons_eV": 6.192, "VASP_eV": {"Fe and Co at 400 eV": 2.335, "Fe_pv and Co_pv at 400 eV": 7.28, "Fe_sv_GW and Co_sv_GW at 900 eV": 7.447}, "error_in_%": {"Fe and Co at 400 eV": -62.3, "Fe_pv and Co_pv at 400 eV": 17.6, "Fe_sv_GW and Co_sv_GW at 900 eV": 20.3}}, {"distance_Å": 1.4, "all_electrons_eV": 1.54, "VASP_eV": {"Fe and Co at 400 eV": 0.129, "Fe_pv and Co_pv at 400 eV": 3.401, "Fe_sv_GW and Co_sv_GW at 900 eV": 2.021}}, {"distance_Å": 1.5, "all_electrons_eV": -1.129, "VASP_eV": {"Fe and Co at 400 eV": -1.504, "Fe_pv and Co_pv at 400 eV": 0.605, "Fe_sv_GW and Co_sv_GW at 900 eV": -0.917}}, {"distance_Å": 1.6, "all_electrons_eV": -2.636, "VASP_eV": {"Fe and Co at 400 eV": -2.662, "Fe_pv and Co_pv at 400 eV": -1.462, "Fe_sv_GW and Co_sv_GW at 900 eV": -2.524}}, {"distance_Å": 1.8, "all_electrons_eV": -3.784, "VASP_eV": {"Fe and Co at 400 eV": -3.726, "Fe_pv and Co_pv at 400 eV": -3.496, "Fe_sv_GW and Co_sv_GW at 900 eV": -3.741}}, {"distance_Å": 2.0, "all_electrons_eV": -3.768, "VASP_eV": {"Fe and Co at 400 eV": -3.729, "Fe_pv and Co_pv at 400 eV": -3.7, "Fe_sv_GW and Co_sv_GW at 900 eV": -3.747}}, {"distance_Å": 2.2, "all_electrons_eV": -3.341, "VASP_eV": {"Fe and Co at 400 eV": -3.311, "Fe_pv and Co_pv at 400 eV": -3.31, "Fe_sv_GW and Co_sv_GW at 900 eV": -3.326}}]}, "notes_on_the_results": {"doubts": ["At 0.8, 1.5, 1.6, 1.8 Å a coupled-cluster amplitude is over 0.25, so one determinant describes the pair poorly, and MP2 and CCSD(T) are less sure there.", "At 1.1, 1.2, 1.3, 1.4, 1.5 Å MP2 is over 1.5 eV and over 10% from CCSD(T), so its second order isn't enough there."]}, "run_times": ["a free atom's levels in PySCF, in r²SCAN and then Hartree–Fock, to choose its frozen core, 2 runs (1 atoms): 7 to 9 s each on 16 vCPUs (AMD EPYC).", "all-electron runs of a free atom in PySCF: a search of its configurations in r²SCAN, and then LDA, PBE0, ωB97M-V, Hartree–Fock, MP2 and CCSD(T), 2 runs (1 atoms): 110 to 148 s each on 16 vCPUs (AMD EPYC, Intel Xeon).", "all-electron runs of the pair at each distance in PySCF: a search of its configurations in r²SCAN, and then LDA, PBE0, ωB97M-V, Hartree–Fock, MP2 and CCSD(T) (2 atoms): 13,678 s on 32 vCPUs (Intel Xeon).", "a search of the pair's configurations, in all-electron Hartree–Fock in PySCF (2 atoms): 2,649 s on 16 vCPUs (AMD EPYC).", "all-electron runs of a free atom in PySCF, from each high-spin filling of its s and d orbitals: r²SCAN, LDA, PBE0, ωB97M-V, Hartree–Fock, MP2 and CCSD(T), 2 runs (1 atoms): 98 to 153 s each on 16 vCPUs (AMD EPYC, Intel Xeon).", "all-electron r²SCAN single points without spin in PySCF, of the pair and its atoms (2 atoms): 186 s on 16 vCPUs (AMD EPYC)."]}